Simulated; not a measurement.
{"material": "amorphous Hf₃₅Sr₂₃Zr₂₂Al₂₀ oxide", "family": "amorphous high-κ oxides", "design": {"base": "Hf", "second": "Sr", "second_percent": 23, "third": "Zr", "third_percent": 22, "fourth": "Al", "fourth_percent": 20, "nitrogen": 0}, "nominal_atomic_percent": {"Al": 7.49, "Hf": 13.11, "O": 62.55, "Sr": 8.61, "Zr": 8.24}, "method": "One cell of this glass, which learned potentials quenched from the melt and DFT then relaxed. One cell's values scatter about the glass's. Springs kept the hot anions from pairing. So fast a quench leaves more disorder than a real glass has, and the composition may really crystallise or unmix. VASP then calculated the cells in r²SCAN+rVV10 at one k-point, without spin. A cell counts as relaxed if no force is over 0.15 eV/Å. A learned potential proposes how the ions follow a strain or a field, and directions in which it slides are pinned. That can leave one cell's modulus a fifth too high. The moduli are Voigt's averages, an upper bound. Neighbours are counted within 1.32 times the cation's usual distance to its three nearest anions, and their means are over the cations. The mean bond length averages each kind of bond's median. The formation energy is from the elements' crystals and molecules, whose runs had their own cutoff and k-meshes, with no correction. The electrons' responses are plain r²SCAN's. The spectrum is of independent electrons on a finer mesh, with the empty bands raised by HSE06's shift. Tauc's line is fitted where α is 30,000 to 200,000 per cm, and no gap is given where it ends well below the cells' lowest transitions. The index is at 633 nm, from ε∞ in a finite field, with that spectrum's dispersion.", "check_against_measurements": {"summary": "Against measurements on dense films and bulk glasses of oxides and oxynitrides, this method's mean error, and its root-mean-square error in a change, were: density 1% low and 5% (45 cases); Young's modulus 18% low and 21% (29 cases); index 1% high and 3% (34 cases); dielectric constant κ 3% low and 37% (76 cases); Tauc gap 13% low and 23% (31 cases, and 1 with no value). Over amorphous materials of all sorts, they were 1% high and 2% for 50 bond lengths, and 1% high and 13% for 53 coordination numbers. No formation energy or thermal conductivity was compared.", "properties": {"density": {"bar": "met", "least_change_taken_as_resolved": "12%"}, "Young's modulus": {"bar": "missed, with an error in a change of 21% (23% among films), against a bar of 11% and 64% for predicting no change", "least_change_taken_as_resolved": "26%"}, "refractive index": {"bar": "missed, with an error in a change of 4.1% among films, against a bar of 3.5% and 19% for predicting no change", "least_change_taken_as_resolved": "7%"}, "dielectric constant κ": {"bar": "missed, with an error in a change of 37% (45% among films), against a bar of 15% and 90% for predicting no change", "least_change_taken_as_resolved": "57%"}, "Tauc gap": {"bar": "missed, with an error in a change of 23%, against a bar of 9% and 39% for predicting no change", "least_change_taken_as_resolved": "26%"}, "mean bond length": {"bar": "missed, with an error in a change of 2.7% among films, against a bar of 2% and 22% for predicting no change", "least_change_taken_as_resolved": "4%"}, "mean coordination number": {"bar": "missed, with an error in a change of 13% (15% among films), against a bar of 10% and 69% for predicting no change", "least_change_taken_as_resolved": "17%"}}}, "atoms_in_the_cell": {"Al": 6, "Hf": 13, "O": 62, "Sr": 9, "Zr": 9}, "density_g_per_cm3": 6.049, "youngs_modulus_gpa": 104.725, "mean_coordination": 6.189, "mean_bond_length_angstrom": 2.232, "formation_energy_ev_per_atom": -3.547, "static_dielectric_constant": 15.097, "refractive_index": 1.922, "tauc_gap_ev": 5.465, "bulk_modulus_gpa": 86.641, "shear_modulus_gpa": 40.324, "electronic_dielectric_constant": 3.594, "hse06_gap_between_levels_at_gamma_ev": 5.316, "failures": [], "structure_from_the_learned_potential": {"cubic_cell_side_angstrom": 11.203, "positions_angstrom": {"Al": [[5.396, 8.249, 5.915], [6.786, 8.878, 8.304], [4.261, 3.899, 8.822], [9.751, 5.47, 5.415], [0.639, 0.713, 8.327], [2.556, 3.246, 0.411]], "Hf": [[7.825, 3.463, 4.372], [1.748, 11.004, 0.336], [1.104, 5.652, 7.773], [4.68, 3.828, 3.082], [0.844, 8.978, 9.353], [6.924, 5.332, 7.394], [5.733, 2.2, 6.206], [6.977, 9.014, 2.557], [2.564, 2.523, 5.911], [3.937, 7.121, 8.87], [7.148, 1.0, 2.363], [10.036, 1.356, 11.122], [9.374, 6.391, 8.983]], "O": [[7.571, 10.209, 9.133], [3.0, 5.252, 8.427], [1.36, 3.987, 6.688], [0.135, 9.783, 11.079], [8.792, 0.161, 1.03], [2.613, 10.127, 9.94], [4.075, 3.967, 1.104], [10.005, 3.229, 0.286], [7.011, 1.59, 4.671], [3.978, 8.091, 6.968], [9.773, 3.748, 5.003], [5.714, 3.961, 4.918], [7.784, 7.106, 2.975], [5.242, 8.786, 9.174], [3.838, 7.516, 10.854], [7.399, 3.412, 6.725], [9.771, 5.143, 2.073], [8.17, 4.774, 8.855], [4.219, 3.279, 7.13], [6.767, 4.521, 2.818], [5.257, 1.974, 2.408], [3.091, 9.885, 1.335], [10.196, 5.707, 7.098], [1.855, 9.849, 5.062], [4.166, 1.14, 5.534], [1.354, 4.235, 1.075], [3.067, 3.638, 4.214], [1.979, 1.172, 7.297], [1.436, 6.822, 6.162], [1.889, 7.381, 8.871], [6.298, 0.875, 7.573], [10.484, 6.663, 4.385], [10.434, 9.488, 5.836], [0.391, 6.851, 1.204], [6.477, 9.372, 6.651], [10.534, 1.014, 7.16], [6.391, 8.533, 0.685], [8.513, 2.471, 2.751], [0.005, 8.857, 3.126], [5.719, 8.348, 4.138], [4.449, 5.908, 3.314], [9.005, 8.857, 1.852], [0.557, 1.117, 10.019], [5.674, 2.799, 9.593], [6.896, 1.839, 0.42], [10.306, 0.434, 4.231], [7.622, 7.282, 8.204], [7.977, 5.543, 5.304], [9.168, 6.395, 10.972], [5.784, 6.522, 6.028], [5.752, 10.61, 2.075], [8.864, 1.519, 9.496], [3.244, 3.059, 10.038], [5.129, 0.163, 10.43], [2.81, 1.534, 0.9], [0.879, 10.219, 7.871], [8.028, 10.566, 3.426], [1.488, 1.48, 4.581], [0.148, 0.672, 1.546], [11.128, 5.229, 9.443], [5.355, 5.462, 8.65], [10.271, 8.183, 8.966]], "Sr": [[3.511, 5.599, 5.711], [8.338, 10.9, 5.938], [7.758, 4.326, 0.597], [3.797, 10.637, 7.727], [2.81, 6.453, 1.48], [3.578, 0.095, 3.367], [11.046, 2.777, 3.104], [8.84, 9.05, 10.775], [9.678, 3.178, 7.699]], "Zr": [[6.384, 6.212, 4.032], [10.074, 10.522, 2.587], [4.707, 9.407, 0.023], [4.871, 2.016, 0.148], [0.526, 8.301, 5.082], [0.499, 0.065, 5.679], [10.893, 5.156, 0.355], [6.948, 0.94, 9.455], [9.968, 7.137, 2.462]]}}, "structure_relaxed_by_dft": {"cubic_cell_side_angstrom": 11.175, "positions_angstrom": {"Al": [[5.365, 8.23, 5.885], [6.755, 8.857, 8.28], [4.254, 3.889, 8.798], [9.745, 5.459, 5.4], [0.645, 0.703, 8.319], [2.534, 3.245, 0.414]], "Hf": [[7.826, 3.461, 4.35], [1.734, 10.976, 0.347], [1.1, 5.636, 7.767], [4.67, 3.825, 3.058], [0.842, 8.952, 9.339], [6.907, 5.311, 7.358], [5.726, 2.197, 6.172], [6.962, 8.99, 2.55], [2.563, 2.507, 5.913], [3.929, 7.094, 8.859], [7.129, 1.003, 2.359], [10.011, 1.35, 11.103], [9.344, 6.374, 8.955]], "O": [[7.55, 10.182, 9.102], [2.989, 5.226, 8.418], [1.364, 3.972, 6.673], [0.116, 9.771, 11.056], [8.757, 0.161, 1.026], [2.61, 10.092, 9.927], [4.053, 3.976, 1.098], [9.967, 3.231, 0.255], [6.978, 1.59, 4.62], [3.96, 8.053, 6.954], [9.771, 3.739, 4.99], [5.716, 3.972, 4.901], [7.78, 7.091, 2.985], [5.22, 8.766, 9.157], [3.833, 7.49, 10.845], [7.407, 3.392, 6.682], [9.745, 5.123, 2.083], [8.139, 4.753, 8.836], [4.221, 3.292, 7.093], [6.742, 4.511, 2.794], [5.238, 1.973, 2.385], [3.073, 9.855, 1.349], [10.173, 5.701, 7.084], [1.874, 9.824, 5.065], [4.162, 1.104, 5.546], [1.334, 4.217, 1.112], [3.075, 3.614, 4.214], [1.989, 1.164, 7.3], [1.435, 6.797, 6.148], [1.885, 7.354, 8.854], [6.31, 0.888, 7.541], [10.486, 6.639, 4.366], [10.398, 9.457, 5.819], [0.391, 6.842, 1.195], [6.432, 9.36, 6.633], [10.514, 1.008, 7.155], [6.383, 8.51, 0.675], [8.508, 2.466, 2.723], [0.011, 8.848, 3.119], [5.689, 8.333, 4.116], [4.426, 5.898, 3.308], [8.976, 8.843, 1.845], [0.564, 1.109, 10.006], [5.657, 2.81, 9.557], [6.874, 1.839, 0.399], [10.272, 0.445, 4.234], [7.593, 7.262, 8.169], [7.971, 5.53, 5.295], [9.141, 6.386, 10.95], [5.773, 6.511, 6.009], [5.741, 10.585, 2.052], [8.855, 1.501, 9.473], [3.231, 3.052, 10.014], [5.105, 0.167, 10.394], [2.793, 1.531, 0.899], [0.877, 10.185, 7.848], [8.001, 10.543, 3.426], [1.496, 1.464, 4.571], [0.144, 0.675, 1.552], [11.087, 5.204, 9.423], [5.341, 5.453, 8.623], [10.244, 8.163, 8.948]], "Sr": [[3.5, 5.578, 5.696], [8.306, 10.883, 5.935], [7.718, 4.311, 0.551], [3.791, 10.592, 7.679], [2.794, 6.457, 1.507], [3.566, 0.078, 3.385], [11.052, 2.785, 3.103], [8.813, 9.032, 10.744], [9.671, 3.167, 7.692]], "Zr": [[6.368, 6.192, 4.02], [10.042, 10.499, 2.588], [4.686, 9.389, 0.028], [4.842, 2.013, 0.141], [0.539, 8.281, 5.074], [0.49, 0.061, 5.671], [10.856, 5.137, 0.355], [6.932, 0.943, 9.438], [9.942, 7.123, 2.453]]}}, "run_times": ["melt and quench on the learned potential PET-MAD-S 1.6 (with VASP's single points, to correct its pressure), 6 runs (99 to 104 atoms): 8,003 to 12,975 s each on 4 vCPUs (AMD EPYC).", "r²SCAN+rVV10 relaxation in VASP, 6 runs (99 to 104 atoms): 358 to 621 s each on 16 vCPUs (AMD EPYC).", "r²SCAN response to a field in VASP, 4 runs (99 to 101 atoms): 1,465 to 3,751 s each on 16 vCPUs (AMD EPYC).", "r²SCAN+rVV10 force constants in VASP, 4 runs (99 to 101 atoms): 785 to 1,012 s each on 16 vCPUs (AMD EPYC).", "r²SCAN+rVV10 elastic constants in VASP, 6 runs (99 to 104 atoms): 895 to 2,271 s each on 16 vCPUs (AMD EPYC).", "HSE06 levels in VASP, 4 runs (99 to 101 atoms): 174 to 330 s each on 16 vCPUs (AMD EPYC, Intel Xeon).", "r²SCAN optical spectrum in VASP, 4 runs (99 to 101 atoms): 760 to 1,365 s each on 16 vCPUs (AMD EPYC)."]}